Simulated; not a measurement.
{"formula": "CaB3O3(OH)5·H2O", "space_group": "P-1", "property": "effective masses", "method": {"name": "r²SCAN+rVV10 without spin–orbit coupling or phonons, as the bare bands' conductivity masses, averaged over each edge's carriers at 300 K", "program": "The DFT code and BoltzTraP2 26.3.1", "known_error": "We have no test on bands as narrow as its holes', whose masses depend strongly on the functional, and whose real carriers often hop as small polarons, while in our tests the electrons' masses of 12 semiconductors were 8% off HSE06's."}, "notes": ["A carrier's mass is the harmonic mean over directions.", "The distance to the next band is the least at one k-point, among the states within 0.1 eV of the edge.", "The remaining notes are on the crystal's structure and ground state.", "The gap in r²SCAN+rVV10 is typically 20 to 30% too narrow, by our tests."], "structure": {"cell": {"a": 6.416, "b": 6.546, "c": 8.17, "alpha": 86.74, "beta": 89.57, "gamma": 77.45}, "sites": [["Ca", "2i", 0.2446, 0.4907, 0.1237], ["H", "2i", 0.0538, 0.8734, 0.2854], ["H", "2i", 0.0603, 0.3345, 0.4013], ["H", "2i", 0.1516, 0.0404, 0.0849], ["H", "2i", 0.2242, 0.4552, 0.4748], ["H", "2i", 0.2699, 0.7593, 0.5604], ["H", "2i", 0.3344, 0.0795, 0.4001], ["H", "2i", 0.3574, 0.8214, 0.8442], ["B", "2i", 0.1684, 0.208, 0.8676], ["B", "2i", 0.3011, 0.5408, 0.7622], ["B", "2i", 0.4909, 0.1787, 0.6983], ["O", "2i", 0.0415, 0.8374, 0.1734], ["O", "2i", 0.1487, 0.437, 0.8453], ["O", "2i", 0.198, 0.6584, 0.6161], ["O", "2i", 0.2088, 0.1591, 0.0416], ["O", "2i", 0.2114, 0.3488, 0.3971], ["O", "2i", 0.3331, 0.0897, 0.7621], ["O", "2i", 0.3442, 0.929, 0.393], ["O", "2i", 0.3794, 0.6728, 0.8794], ["O", "2i", 0.4949, 0.3841, 0.7174]], "relaxed_in": "r²SCAN+rVV10", "starting_structure": "a measured one from the Crystallography Open Database"}, "values": {"electron_mass_mₑ": 0.62, "electron_masses_by_direction_mₑ": {"at 23° from [10−1]": 0.64, "across that direction": 0.61}, "electron_density_of_states_mass_mₑ": 0.61, "effective_density_of_conduction_states_at_300_K_per_cm3": 1.2e+19, "conduction_bottom_at": "Γ", "distance_to_the_next_conduction_band_eV": 1.65, "hole_mass_mₑ": 22, "hole_masses_by_direction_mₑ": {"at 23° from [110]": 16, "at 11° from [011]": 20, "at 9° from [1−11]": 40}, "hole_density_of_states_mass_mₑ": 20, "effective_density_of_valence_states_at_300_K_per_cm3": 2.3e+21, "valence_top_at": "Γ", "distance_to_the_next_valence_band_eV": 0.0}, "ground_state": {"method": "r²SCAN+rVV10", "program": "dft", "energy_above_hull_meV_per_atom": 2, "magnetic_order": "none"}, "run_times": {"this_property": ["r²SCAN+rVV10 single point with band energies, 5 runs (40 atoms, 32 k-points): from 16 s (bands at 82 k-points) to 37 s (bands at 320 k-points) on 16 vCPUs (AMD EPYC), summing to 1.9 min.", "BoltzTraP2, band interpolation and Boltzmann transport (40 atoms, 6 bands, 617 irreducible k-points): 8 s on 4 vCPUs (AMD EPYC).", "Together these used 31 vCPU-minutes."]}}